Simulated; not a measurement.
{"formula": "HgMnTc2O8", "space_group": "P-3m1", "property": "effective masses", "method": {"name": "r²SCAN+U+rVV10 without spin–orbit coupling or phonons, as the bare bands' conductivity masses, averaged over each edge's carriers at 300 K", "program": "The DFT code and BoltzTraP2 26.3.1"}, "notes": ["A carrier's mass is the harmonic mean over directions.", "The distance to the next band is the least at one k-point, among the states within 0.1 eV of the edge.", "The masses are averaged over magnetic domains.", "The moments are held in their order, which a real crystal may have lost at 300 K. Another order, even of nearly the same energy, can halve or double a heavy mass.", "These masses can depend strongly on the U, and with the same U two codes differed by a quarter in one of our tests. Real carriers in such a crystal may hop as small polarons, which are left out.", "The remaining notes are on the crystal's structure and ground state.", "In our tests on oxides, the gap in r²SCAN with a U missed measured ones by 0.5 eV on average, and was about as often too wide as too narrow.", "r²SCAN+U+rVV10 can choose the wrong magnetic order, or give one to a crystal that really has none."], "caution": "Some of these results are doubtful; see the notes after them.", "values": {"electron_mass_mₑ": 4.8, "electron_masses_by_direction_mₑ": {"in the ab plane": 3.6, "along c": 14}, "electron_density_of_states_mass_mₑ": 5.6, "effective_density_of_conduction_states_at_300_K_per_cm3": 3.3e+20, "distance_to_the_next_conduction_band_of_its_spin_eV": 0.01, "hole_mass_mₑ": 7.2, "hole_masses_by_direction_mₑ": {"in the ab plane": 9.5, "along c": 4.9}, "hole_density_of_states_mass_mₑ": 4.8, "effective_density_of_valence_states_at_300_K_per_cm3": 2.6e+20, "distance_to_the_next_valence_band_of_its_spin_eV": 0.01}, "structure": {"cell": {"a": 5.834, "c": 7.45}, "sites": [["Hg", "1a", 0, 0, 0], ["Mn", "1b", 0, 0, 0.5], ["Tc", "2d", "1/3", "2/3", 0.2633], ["O", "2d", "1/3", "2/3", 0.0366], ["O", "6i", 0.1716, 0.8284, 0.3381]], "relaxed_in": "r²SCAN+U+rVV10 (U = 1.7 eV on Mn)", "starting_structure": "a calculated one from the Alexandria database"}, "ground_state": {"method": "r²SCAN+U+rVV10", "program": "dft", "energy_above_hull_meV_per_atom": 55, "magnetic_order": "antiferromagnetic"}, "notes_on_the_results": {"notes": ["The magnetic cell is twice as large as the crystal's primitive cell. That folds the bands, so the next band can be the same one, brought from another wavevector.", "The remaining notes are on the crystal's structure and ground state.", "The crystal's strongest bonds, judged by their lengths, formed layers before its relaxation, and now form a three-dimensional network."], "on_the_method": {"known_error": "We have no test on magnets or on bands as narrow as its electrons' and holes', whose masses depend strongly on the functional and the U, and whose real carriers often hop as small polarons."}}, "run_times": {"this_property": ["r²SCAN+U+rVV10 single point with band energies, 5 runs (24 atoms, 144 k-points, spin-polarised): from 76 s (bands at 123 k-points) to 4.7 min (bands at 320 k-points) on 16 vCPUs (Intel Xeon), summing to 12 min.", "BoltzTraP2, band interpolation and Boltzmann transport (24 atoms, 20 bands, 406 irreducible k-points): 7 s on 4 vCPUs (AMD EPYC).", "Together these used 3.3 vCPU-hours."]}}